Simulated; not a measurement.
{"formula": "Sr3CrSbO7", "space_group": "I4mm", "property": "magnetic ground state among collinear orders", "method": {"name": "r²SCAN+U (U = 1 eV on Cr)", "program": "dft", "known_error": "On oxides and halides with a U in our tests, it told rightly whether a magnet has a net moment or is an antiferromagnet in 158 of 184, missed measured ordered moments by 0.3 μB on average, and gave an order to 10 of 11 that really have none. Its competing phases and elements may have used one too. Put on one zero, their energies agreed within 0.13 meV per atom in nine of ten, but about one magnetic run in fifty ended in another state."}, "notes": ["The moments are spins alone, and a site's is that within a sphere whose radius is about 0.4 of its atom's shortest bond.", "The values with spin–orbit coupling rest on a further run, with no atom moved and the spins started along c. All the others leave it out.", "In our tests on oxides, the gap in r²SCAN with a U missed measured ones by 0.5 eV on average, and was about as often too wide as too narrow."], "caution": "Some of these results are doubtful; see the notes after them.", "structure": {"cell": {"a": 3.942, "c": 20.743}, "sites": [["Sr", "2a", 0, 0, 0], ["Sr", "2a", 0, 0, 0.1628], ["Sr", "2a", 0, 0, 0.3712], ["Cr", "2a", 0, 0, 0.5773], ["Sb", "2a", 0, 0, 0.7765], ["O", "2a", 0, 0, 0.483], ["O", "2a", 0, 0, 0.6845], ["O", "2a", 0, 0, 0.8719], ["O", "4b", 0, 0.5, 0.0828], ["O", "4b", 0, 0.5, 0.2808]], "relaxed_in": "r²SCAN+U (U = 1 eV on Cr)", "starting_structure": "a calculated one, made by putting other elements into a structure from the Materials Project or the Crystallography Open Database and relaxing it with the learned potential PET-OMat"}, "values": {"magnetic_order": "antiferromagnetic", "kind_of_order_is_decided_in_this_method": true, "net_moment_μB_per_formula_unit": 0.0, "site_moments_μB": {"Cr": [2.36, -2.36]}, "with_spin_orbit": {"sizes_of_spin_moments_μB": {"Cr": 2.36}}, "without_it_on_the_same_k_points": {"sizes_of_spin_moments_μB": {"Cr": 2.36}}, "list_of_orders": [{"order": "the ground state's order (spins opposed in all of the Cr–Cr pairs at 3.95 Å and half at 10.74 Å)", "energy_meV_per_magnetic_atom": -55}, {"order": "spins opposed in half of the Cr–Cr pairs at 3.95 Å and half at 10.74 Å", "energy_meV_per_magnetic_atom": -30}, {"order": "parallel spins", "energy_meV_per_magnetic_atom": 0}, {"order": "spins opposed in none of the Cr–Cr pairs at 3.95 Å and all at 10.74 Å", "energy_meV_per_magnetic_atom": 0.0}]}, "ground_state": {"method": "r²SCAN+U", "program": "dft", "energy_above_hull_meV_per_atom": 22}, "notes_on_the_results": {"notes": ["By their coarse meshes of k-points, the list's energies can be several meV off.", "Spins are opposed in all of the Cr–Cr pairs at 3.94 Å and in none at 5.57 Å. The spins form alternating (110) layers, 2.8 Å apart. The pairs that O bridges at over 140° are Cr–O–Cr at 3.94 Å (173°), all opposed.", "This is the lowest state found from five collinear starts. The list's distances and energies, per Cr, are from rougher runs with fewer k-points, on the structure relaxed from parallel spins. With the two compared states relaxed and with the full k-points, this state lies 59 meV per Cr below parallel spins. The list leaves out the state without moments, which lies at +2631."]}}